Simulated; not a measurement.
{"formula": "La3Al4Sn2", "space_group": "P-62m", "property": "relaxed structure and formation energy", "method": {"name": "r²SCAN", "program": "dft", "known_error": "On alloys and other crystals with few anions or none in our tests, it missed measured formation enthalpies by 0.05 eV per atom and volumes by 1.5% on average. Its competing phases and elements may have used any of our builds. Put on one zero, their energies agreed within 0.13 meV per atom in nine of ten, but about one magnetic run in fifty ended in another state."}, "notes": ["A learned potential took the relaxation's first steps, and DFT finished it. No distortion of lower symmetry was looked for, except any that an order of spins or orbitals brings, so the crystal may be unstable against one.", "The values with spin–orbit coupling rest on a further run, with no atom moved. All the others leave it out.", "The hull is built from a list of measured and predicted phases of these elements, in the same method. Most of those were relaxed by a learned potential and then loosely by DFT, which in a few left the potential's cell as it was.", "The states at the Fermi level are averaged over about 0.1 eV.", "A label such as Al1 counts that element's sites, in the structure's order.", "The formation energy is relative to double hcp La, fcc Al and grey Sn.", "r²SCAN puts grey tin, the reference for Sn, about 0.1 eV per atom too far below white tin, the metal (against the real difference in Mehl et al., arXiv:2010.07168). So a metal's formation energy can be about 0.1 eV too high for each Sn atom, as our fit to measured intermetallics also finds, with a wide scatter. That changes its energy above the hull only where elemental Sn is a competing phase."], "values": {"formation_energy_eV_per_atom": -0.584, "energy_above_hull_meV_per_atom": 69, "cohesive_energy_eV_per_atom": 4.22, "band_gap_eV": 0.0, "states_at_fermi_level_per_eV_per_atom": 0.26, "unenhanced_sommerfeld_coefficient_mJ_per_K2_per_mol_of_atoms": 0.62, "density_g_per_cm3": 5.53, "volume_Å3_per_atom": 25.43, "magnetic_order": "none", "formation_energy_with_spin_orbit_eV_per_atom": -0.586, "band_gap_with_spin_orbit_eV": 0.0, "states_at_fermi_level_with_spin_orbit_per_eV_per_atom": 0.27, "dimensions_of_bonding": 3, "is_polar": false, "nearest_neighbours_Å": {"Al–Al": 2.84, "La–Al": 2.99, "Al–Sn": 3.04}, "neighbours": {"La": "7 Al (1 at 2.99, 4 at 3.45 and 2 at 3.71 Å) and 4 Sn at 3.27 Å", "Al1": "6 Al at 2.84 Å and 3 La at 2.99 Å", "Al2": "4 Al (2 at 2.84 and 2 at 2.96 Å), 2 Sn at 3.04 Å and 6 La (4 at 3.45 and 2 at 3.71 Å)", "Sn": "3 Al at 3.04 Å and 6 La at 3.27 Å"}, "lowest_mixture_of_other_formulas": [{"formula": "LaAl3", "space_group": "P6_3/mmc", "share_of_atoms": 0.444, "formation_energy_eV_per_atom": -0.481, "structure_is_from": "the Materials Project"}, {"formula": "LaAlSn", "space_group": "I4_1md", "share_of_atoms": 0.333, "formation_energy_eV_per_atom": -0.687, "structure_is_by_analogy": true}, {"formula": "LaSn", "space_group": "Cmcm", "share_of_atoms": 0.222, "formation_energy_eV_per_atom": -0.919, "structure_is_from": "the Materials Project"}], "energy_above_that_mixture_meV_per_atom": 63}, "structure": {"cell": {"a": 7.623, "c": 4.547}, "sites": [["La", "3f", 0.392, 0, 0], ["Al", "1a", 0, 0, 0], ["Al", "3g", 0.776, 0, 0.5], ["Sn", "2d", "1/3", "2/3", 0.5]], "relaxed_in": "r²SCAN", "before_relaxation": {"source": "a calculated one from the Alexandria database", "space_group": "P-62m", "cell": {"a": 7.637, "c": 4.532}, "sites": [["La", "3f", 0.39, 0, 0], ["Al", "1a", 0, 0, 0], ["Al", "3g", 0.7721, 0, 0.5], ["Sn", "2d", "1/3", "2/3", 0.5]]}}, "notes_on_the_results": {"notes": ["The crystal lies 69 meV per atom above another structure of this formula, one from Alexandria in space group C2/m. That structure has a formation energy of −0.653 eV per atom and 26.5 Å³ per atom, and is listed with 9 atoms in its primitive cell. On its own mesh of k-points, that structure's gap is zero in r²SCAN.", "No lower state came from starting with parallel spins."]}, "run_times": {"relaxation_and_ground_state": ["The learned potential PET-MAD, first guess at the structure, which DFT may not use (9 atoms): 11 s on 4 vCPUs (Intel Xeon).", "r²SCAN single point, 5 runs (9 atoms): from 11 s (200 k-points, light settings) to 29 s (45 k-points, spin-polarised) on 4 vCPUs (Intel Xeon), summing to 1.8 min.", "r²SCAN relaxation (9 atoms, 200 k-points, 6 steps): 26 s on 4 vCPUs (Intel Xeon).", "r²SCAN single point with band energies (9 atoms, 225 k-points, bands at 116 k-points): 11 s on 16 vCPUs (Intel Xeon).", "r²SCAN single point with density of states (9 atoms, 112 k-points, 896-point k-mesh for the density of states): 23 s on 4 vCPUs (Intel Xeon).", "r²SCAN+SOC single point with density of states (9 atoms, 112 k-points, 896-point k-mesh for the density of states): 40 s on 16 vCPUs (Intel Xeon).", "Together these used 25 vCPU-minutes."]}}